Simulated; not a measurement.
{"formula": "MgZnSeS", "space_group": "P3m1", "property": "Seebeck coefficient against doping and temperature", "of": {"carriers": "electrons"}, "method": {"name": "Boltzmann equation at a constant relaxation time, on r²SCAN's bands with spin–orbit coupling", "program": "The DFT code and BoltzTraP2 26.3.1", "known_error": "In our only tests with gaps over 1 eV in r²SCAN, on three oxides and TiCoSb, whose gaps reach 2.2 eV, it fell short of all 14 measured coefficients, typically by a third."}, "notes": ["BoltzTraP2 interpolated the bands from 108 k-points that symmetry leaves distinct, and misses further points near the edges by about 1 meV.", "Each mass is that of one parabolic band with as many electrons and the same conductivity or Seebeck coefficient.", "The values without an axis are for grains of all orientations side by side.", "While one sign of carrier conducts, the coefficient depends on how the relaxation time changes with energy, and not on its length. The second set of values has scattering in proportion to the density of states, which in doped crystals missed measurements by more, nearly always falling short, and sometimes had the wrong sign.", "The highest power factor is sought among the dopings of 10¹⁷ to 10²¹ per cm³ that give the coefficient the carriers' own sign, and leave the Fermi level within 0.5 eV of the gap.", "Doping only moves the Fermi level in the static crystal's bands, which is crude at 10²¹ per cm³. Phonon drag and polarons are left out, and whether the crystal can be so doped or so heated isn't calculated.", "The remaining notes are on the crystal's structure and ground state.", "The gap in r²SCAN is typically 20 to 30% too narrow, by our tests."], "caution": "Some of these results are doubtful; see the notes after them.", "structure": {"cell": {"a": 3.995, "c": 6.586}, "sites": [["Mg", "1a", 0, 0, 0], ["Zn", "1b", "1/3", "2/3", 0.4793], ["Se", "1b", "1/3", "2/3", 0.8512], ["S", "1a", 0, 0, 0.3727]], "relaxed_in": "r²SCAN", "starting_structure": "a calculated one from the Open Quantum Materials Database"}, "values": {"net_doping_per_cm3": [1e+18, 1e+19, 1e+20, 1e+21], "seebeck_coefficient_microvolt_per_K": {"300 K": [-293, -120, -32, null], "600 K": [-383, -196, -63, null], "900 K": [-438, -246, -92, null]}, "seebeck_coefficient_with_scattering_by_density_of_states_microvolt_per_K": {"300 K": [-243, -84, -14, null], "600 K": [-331, -147, -30, null], "900 K": [-382, -192, -47, null]}, "seebeck_coefficient_by_axis_microvolt_per_K": {"a": {"300 K": [-293, -121, -32, null], "600 K": [-384, -196, -64, null], "900 K": [-439, -247, -93, null]}, "c": {"300 K": [-292, -120, -31, null], "600 K": [-382, -194, -61, null], "900 K": [-436, -244, -89, null]}}, "conductivity_over_relaxation_time_1e18_per_ohm_m_s": {"300 K": [0.13, 1.3, 10, null], "600 K": [0.12, 1.2, 10, null], "900 K": [0.12, 1.2, 10, null]}, "conductivity_over_relaxation_time_by_axis_1e18_per_ohm_m_s": {"a": {"300 K": [0.14, 1.4, 11, null], "600 K": [0.13, 1.3, 11, null], "900 K": [0.13, 1.2, 11, null]}, "c": {"300 K": [0.12, 1.1, 8.8, null], "600 K": [0.11, 1.1, 8.7, null], "900 K": [0.1, 0.99, 8.4, null]}}, "fermi_level_above_the_conduction_band_bottom_eV": {"300 K": [-0.02, 0.07, 0.33, null], "600 K": [-0.1, 0.04, 0.32, null], "900 K": [-0.2, -0.01, 0.31, null]}, "conductivity_mass_in_electron_masses": {"300 K": [0.21, 0.22, 0.27, null], "600 K": [0.23, 0.23, 0.27, null], "900 K": [0.24, 0.24, 0.28, null]}, "seebeck_mass_in_electron_masses": {"300 K": [0.21, 0.21, 0.23, null], "600 K": [0.21, 0.21, 0.23, null], "900 K": [0.22, 0.22, 0.23, null]}, "highest_power_factor_over_relaxation_time_1e10_W_per_m_K2_s": {"300 K": 1.9, "600 K": 5.1, "900 K": 9.1}, "doping_at_that_power_factor_per_cm3": {"300 K": 8e+18, "600 K": 2e+19, "900 K": 4e+19}, "seebeck_coefficient_at_that_power_factor_microvolt_per_K": {"300 K": -132, "600 K": -134, "900 K": -137}, "gap_of_these_bands_eV": 2.22}, "ground_state": {"method": "r²SCAN", "program": "dft", "energy_above_hull_meV_per_atom": 86, "magnetic_order": "none"}, "notes_on_the_results": {"notes": ["The bands have a gap of 2.22 eV, against a gap of 2.32 eV without spin–orbit coupling.", "Within 0.3 eV of their bottom, the conduction bands have minima at Γ (one valley).", "A null Seebeck coefficient at one doping is where the Fermi level would lie over 0.5 eV beyond the gap, which wasn't calculated."]}, "run_times": {"this_property": ["r²SCAN+SOC single point with band energies, 3 runs (4 atoms, 144 k-points): from 15 s (bands at 23 k-points) to 31 s (bands at 55 k-points) on 4 vCPUs (Intel Xeon), summing to 72 s.", "BoltzTraP2, band interpolation and Boltzmann transport (4 atoms, 12 bands, 108 irreducible k-points): 7 s on 4 vCPUs (AMD EPYC).", "BoltzTraP2, band interpolation and search for valleys (4 atoms, 12 bands, 108 irreducible k-points): 4 s on 4 vCPUs (AMD EPYC).", "Together these used 5.5 vCPU-minutes."]}}